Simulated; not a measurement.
{"formula": "PdCuAu", "space_group": "I4mm", "property": "electric field gradients and quadrupole couplings", "method": {"name": "r²SCAN", "program": "our DFT code", "known_error": "These runs use's own PAW data, which differ from the ground state's."}, "notes": ["The gradients are for atoms at rest. Vzz is the tensor's principal value of largest size. A coupling is the size of eQVzz/h, for the isotope's tabulated quadrupole moment Q (Stone, IAEA, INDC(NDS)-0833, 2021).", "Spin–orbit coupling is left out, which can move the gradients at and beside Au. In our tests it moved some heavy elements' by next to nothing, and Bi's in Bi₂Se₃ by over half."], "caution": "Some of these results are doubtful; see the notes after them.", "values": {"sites": {"Pd": {"Vzz_1e21_V_per_m2": 1.32, "asymmetry": 0.0, "isotope": "105Pd", "quadrupole_coupling_size_MHz": 21.1, "highest_NQR_line_MHz": 6.32}, "Cu": {"Vzz_1e21_V_per_m2": -0.45, "asymmetry": 0.0, "isotope": "63Cu", "quadrupole_coupling_size_MHz": 2.38, "highest_NQR_line_MHz": 1.19}, "Au": {"Vzz_1e21_V_per_m2": -0.7, "asymmetry": 0.0, "Vzz_axis": "along c", "isotope": "197Au", "quadrupole_coupling_size_MHz": 9.28, "highest_NQR_line_MHz": 4.64}}}, "structure": {"cell": {"a": 2.904, "c": 10.394}, "sites": [["Pd", "2a", 0, 0, 0], ["Cu", "2a", 0, 0, 0.3491], ["Au", "2a", 0, 0, 0.688]], "relaxed_in": "r²SCAN", "starting_structure": "a calculated one from the Alexandria database"}, "ground_state": {"method": "r²SCAN", "program": "our DFT code", "energy_above_hull_meV_per_atom": 20, "magnetic_order": "none"}, "notes_on_the_results": {"notes": ["At Au, a coarser mesh of k-points changes the gradient by 7%.", "By Löwdin's projections in our DFT code, Au's d orbitals hold 9.75 electrons, and dxy + dx²−y² − (dxz + dyz)/2 − dz² is 0.00, with z along the axis of Vzz. These counts move charge from anions to cations, so they compare only between sites with like neighbours, and to about 0.03 electron. A positive imbalance makes Vzz more positive, but uneven p orbitals, which aren't counted, often outweigh it.", "The gradient at Pd is what is left of large parts that cancel. In our repeats of gradients over 0.3 × 10²¹ V/m² that passed our other checks, our DFT code's and VASP's sizes differed by over a quarter at 3 of 36 sites of Pd.", "The gradient at Au is less sure than the known error says. Those of linear gold(I) were 11 to 38% too small, and those of square-planar gold(III) up to 1.9 mm/s off, most of all where the measured one is near zero.", "At Pd and Cu, a coarser mesh of k-points may change the gradient by up to a quarter, or by 0.04 × 10²¹ V/m² where it is small."]}, "run_times": {"this_property": ["Our DFT code, r²SCAN single point with electric field gradients (3 atoms, 24,696 k-points): 85 s on 4 vCPUs (Intel Xeon).", "Our DFT code, r²SCAN single point with electric field gradients on a coarser k-mesh as a check (3 atoms, 9,000 k-points): 58 s on 4 vCPUs (Intel Xeon).", "Our DFT code, r²SCAN single point (3 atoms, 6,561 k-points): 31 s on 4 vCPUs (AMD EPYC).", "Together these used 12 vCPU-minutes."]}}